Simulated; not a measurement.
{"formula": "ZrGe", "space_group": "Cmcm", "property": "optical response and colour of a metal", "method": {"name": "r²SCAN", "program": "dft", "known_error": "In our tests on 21 metals, its reflectance near 633 nm missed the measured one by 4 percentage points in the median, but by 19 to 28 in copper, TiN and AuAl₂, and in an earlier test by 38 in VN."}, "notes": ["The spectrum is that of independent particles, without local fields or spin–orbit coupling. The free electrons' damping isn't calculated, but taken as 0.1 eV. The transitions between bands are smeared by 0.1 eV, and their lifetimes, which would smooth peaks and dips, are left out.", "A reflectance is a flat surface's at normal incidence, and the colour is that of its mirror reflection in daylight. They and ε are means over polarisations. The film is free-standing and has that mean ε, and the sunlight is AM1.5G. The sphere is far smaller than the wavelength, and a value for a range is a mean over photon energy.", "The lowest plasmon is taken as the first energy at which ε₁ rises through zero with an ε₂ under 2, or under 5 if that zero is sharp. The strongest peak of energy loss can lie far higher. Over 8 eV ε₁ often grazes zero, so the plasmon can be many eV wide, and another zero could have counted. Its energy hasn't been tested against measurement."], "caution": "The crystal's structure or ground state is in some doubt; see the notes after the results.", "values": {"unscreened_plasma_energy_of_free_electrons_eV": 3.41, "least_unscreened_plasma_energy_over_polarisations_eV": 3.27, "polarisation_of_plasmon_and_onset": "along c", "lowest_plasmon_eV": 17.83, "interband_onset_eV": null, "reflectance_percent": {"450 nm": 46, "550 nm": 50, "633 nm": 50, "650 nm": 51}, "permittivity_at_633_nm": {"ε1": 3.8, "ε2": 19}, "interband_ε2": {"0.5 eV": 55, "0.75 eV": 41, "1 eV": 32, "1.25 eV": 27, "1.5 eV": 22, "2 eV": 19, "3 eV": 13, "5 eV": 12}, "colour_CIELAB": {"L*": 76, "a*": 0, "b*": 4, "C*": 4}, "sunlight_absorbed_by_an_opaque_piece_percent": 46, "daylight_through_a_10_nm_film_percent": 25, "width_of_hyperbolic_range_eV": 0.0, "absorption_of_a_small_sphere_in_water_um2_per_um3": {"400 to 700 nm": 14, "700 to 1350 nm": 5.5}, "mean_interband_ε2_from_800_to_2500_nm": 34}, "structure": {"cell": {"a": 3.826, "b": 10.145, "c": 3.867}, "sites": [["Zr", "4c", 0, 0.1425, 0.25], ["Ge", "4c", 0, 0.4122, 0.25]], "relaxed_in": "r²SCAN", "starting_structure": "a calculated one from the Alexandria database"}, "ground_state": {"method": "r²SCAN", "program": "dft", "energy_above_hull_meV_per_atom": 12, "magnetic_order": "none"}, "notes_on_the_results": {"notes": ["The free electrons' plasma energy is 3.41 eV (3.3 along a, 3.3 along b and 3.6 along c). The plasmon is given for light polarised along c, where the crystal conducts best. That polarisation's ε₁ first rises through zero at 1.21 eV, but with an ε₂ of 23 that is too damped to count as a plasmon. The lowest zero that is sharp, or has little loss, is the plasmon at 17.83 eV.", "For light polarised along c, the ε₂ of the transitions between bands is already over 1 at 0.3 eV, the lowest energy that is looked at, so no onset is given. A clear window, in which it stays under 1 just above the plasmon, is looked for only where the plasmon lies under 5 eV.", "At 633 nm, depending on the polarisation, it reflects 47% along a, 55% along b and 49% along c, a contrast of 8 points.", "The absorption of a small sphere of it in water has no strong, clear peak between 0.5 and 5 eV, but rises to 43 μm² per μm³ by 5 eV. The sphere's plasmon needs ε₁ near −3.5 and a small ε₂.", "From 4.45 eV to 6.29 eV, ε₁ is negative for one polarisation and positive for another, and that is the widest of several such stretches. But to count as hyperbolic it has to be larger in size than ε₂ in both, and no such range is 0.05 eV wide. Within that stretch it comes nearest at 6.04 eV, where ε is 1.2 + 9.7i along a, −0.16 + 13i along b and −2.1 + 12i along c.", "The remaining notes are on the crystal's structure and ground state.", "The crystal lies 12 meV per atom above another structure of this formula, one from the Materials Project in space group Pnma."]}, "run_times": {"this_property": ["r²SCAN single point with independent-particle optics (4 atoms, 864 k-points, 33 empty bands): 11 min on 4 vCPUs (AMD EPYC)."]}}